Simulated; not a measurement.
{"formula": "La2CrO2Se2", "space_group": "P-1", "property": "band gap and magnetic moments under pressure", "method": {"name": "r²SCAN, from cells of slightly less and more volume with the shape and atoms relaxed, at 0 K", "program": "dft", "known_error": "In our tests of r²SCAN on nine mostly stiff crystals without moments, the gap's dE/d ln V was on average 1.0 eV from the measured one and its dE/dP 7 meV per GPa, though a soft crystal's error per GPa can be many times that, and those tests say nothing of a magnet's slopes."}, "notes": ["The remaining notes are on the crystal's structure and ground state.", "r²SCAN can choose the wrong magnetic order, or give one to a crystal that really has none.", "r²SCAN puts the magnetic metals Cr, Fe and Co too low in energy beside many of their compounds, so this crystal's energy above the hull may be too high."], "caution": "Some of these results are doubtful; see the notes after them.", "values": {"gap_slope_with_pressure_meV_per_GPa": null, "gap_slope_with_log_volume_eV": null, "least_direct_gap_slope_with_log_volume_eV": null, "log_moment_slope_with_log_volume": 0.27, "hydrostatic_bulk_modulus_GPa": 75.7}, "structure": {"cell": {"a": 3.992, "b": 6.1, "c": 6.68, "alpha": 68.43, "beta": 74.63, "gamma": 71.09}, "sites": [["La", "2i", 0.2061, 0.3548, 0.2552], ["Cr", "1a", 0, 0, 0], ["O", "2i", 0.1905, 0.691, 0.9206], ["Se", "2i", 0.4042, 0.7988, 0.3146]], "relaxed_in": "r²SCAN", "starting_structure": "a calculated one from the Open Quantum Materials Database"}, "ground_state": {"method": "r²SCAN", "program": "dft", "energy_above_hull_meV_per_atom": 7, "band_gap_eV": 0.94, "magnetic_order": "antiferromagnetic"}, "notes_on_the_results": {"notes": ["With 2% less and more volume (steps of 0.02 in ln V), and the shape and atoms relaxed, in the same magnetic order, the pressure changes by +1.60 and −1.42 GPa, which is a bulk modulus of 75.7 GPa. Each 1% of volume changes a by 0.33%, b by 0.20% and c by 0.37%, and the angles too.", "The r²SCAN gap changes by −58 meV when squeezed and by +69 meV when stretched. Those make no single slope. The squeezed side alone gives a dE/d ln V of 2.92 eV and the stretched side 3.43, and neither counts as a result.", "The least direct gap changes by −74 meV when squeezed and by +83 meV when stretched. Those make no single slope. The squeezed side alone gives a dE/d ln V of 3.69 eV and the stretched side 4.15, and neither counts as a result.", "The integral of the spin density's size, which is 0.59 μB per atom, changes by −0.55% when squeezed and by +0.53% when stretched, so d ln m/d ln V is 0.27.", "The remaining notes are on the crystal's structure and ground state.", "The crystal's relaxation began in space group C2/m with 7 atoms in the primitive cell, and didn't keep that symmetry.", "The pattern of the opposed spins is in doubt, since the order that was lowest in rougher runs seems to lack a change of structure by which the ground state gained.", "Without a U, the gap in r²SCAN of a compound with moments on an open d shell can be several times too narrow."]}, "run_times": {"this_property": ["r²SCAN relaxation in a fixed cell, 11 runs (14 atoms, 175 k-points, spin-polarised): from 22 s (1 step) to 68 s (6 steps) on 16 vCPUs (AMD EPYC), summing to 8.5 min.", "r²SCAN single point with band energies, 3 runs (14 atoms, 175 k-points, bands at 71 k-points, spin-polarised): 27 to 45 s each on 16 vCPUs (AMD EPYC), summing to 1.8 min.", "Together these used 2.8 vCPU-hours."]}}